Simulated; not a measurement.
{"formula": "TlV2O4(IO3)3", "space_group": "Ima2", "property": "refractive index and optical absorption", "method": {"name": "r²SCAN by independent particles, moved to HSE06's gap, without excitons, local fields, phonons or spin–orbit coupling", "program": "dft", "known_error": "In our tests on 54 crystals with direct gaps over 1.2 eV, it missed the refractive index measured below the gap by 3% on average, while Abbe numbers were about a quarter too high, and absorption near the edge was often only half the measured."}, "notes": ["If p, d or f levels of Tl and I form a band edge, spin–orbit coupling mixes them, which can brighten a weak or forbidden transition, though not one that parity forbids, and can shrink the spread between polarisations.", "The onsets share the error of HSE06's gap. In our tests on 25 oxides of early transition metals to which it gave 2 to 4 eV, HSE06 missed the measured gap, mostly an edge of absorption, by 0.4 eV on average, and was usually too wide.", "In our tests on five halides of Tl or Pb, HSE06's gap with the coupling was 0.4 to 1.0 eV narrower than the measured one.", "Coordinates of k are in the reciprocal axes of the conventional cell.", "The remaining notes are on the crystal's structure and ground state.", "The gap in r²SCAN is typically 20 to 30% too narrow, by our tests."], "values": {"refractive_index_at_long_wavelengths": 2.23, "electronic_permittivity": 4.97, "refractive_index_at_589_nm": 2.37, "refractive_index_at_589_nm_by_polarisation": {"along a": 2.61, "along b": 2.24, "along c": 2.23}, "birefringence_at_long_wavelengths": 0.27, "birefringence_at_589_nm": 0.385, "abbe_number": 9.6, "onset_of_direct_absorption_at_1_per_μm_eV": 2.81, "onset_above_band_gap_eV": 0.06, "onset_of_direct_absorption_at_10_per_μm_eV": 3.12, "direct_absorption_at_589_nm_per_μm": 0, "efficiency_of_an_ideal_solar_cell_0.5_μm_thick_by_direct_absorption_percent": 6.8}, "structure": {"cell": {"a": 13.827, "b": 10.338, "c": 8.085}, "sites": [["Tl", "4b", 0.25, 0.1049, 0.0097], ["V", "8c", 0.1291, 0.0168, 0.4728], ["I", "4b", 0.25, 0.7239, 0.2197], ["I", "8c", 0.0105, 0.2464, 0.2427], ["O", "4a", 0, 0, 0.5155], ["O", "4b", 0.25, 0.5173, 0.8913], ["O", "4b", 0.25, 0.6577, 0.4249], ["O", "8c", 0.0335, 0.1608, 0.9254], ["O", "8c", 0.0974, 0.6548, 0.8027], ["O", "8c", 0.1021, 0.1149, 0.2722], ["O", "8c", 0.1528, 0.1358, 0.5945], ["O", "8c", 0.1496, 0.6219, 0.1385]], "relaxed_in": "r²SCAN", "starting_structure": "a measured one from the Crystallography Open Database"}, "ground_state": {"method": "r²SCAN", "program": "dft", "energy_above_hull_meV_per_atom": 6, "magnetic_order": "none"}, "notes_on_the_results": {"notes": ["Every transition is moved up by 0.95 eV, which makes the least direct gap 2.77 eV, as in HSE06. That is also its band gap, to within 0.02 eV.", "The transition across r²SCAN's least direct gap, at the zone-boundary point k = (1, 0, 0), is weak: its Kane energy 2|p|²/m is 0.18 eV, as a mean over polarisations (0.54 along a, 0.00 along b and 0.00 along c). That is summed over the 2 transitions within about 0.03 eV of the lowest. The first transition at that point whose mean Kane energy is 1 eV or more lies 1.03 eV higher.", "Some polarisation reaches 1 per μm at 2.78 eV, and at 3.07 eV all of them do, a spread of 0.29 eV. By axis, it is first reached at 2.78 eV along a, 2.91 eV along b and 3.07 eV along c.", "Up to 10 eV, the mean ε₂, smoothed by 0.1 eV, has peaks of 3.3 at 3.6 eV, 5.2 at 6.1 eV and 5.8 at 7.4 eV.", "Sunlight (AM1.5G) offers 3.5 mA/cm² above the band gap of 2.76 eV, of which a film 500 nm thick on a mirror, with no reflection at its front, absorbs 3.0. With only the radiative loss of a perfect absorber with that gap, a film's efficiency would be 6.8%."]}, "run_times": {"this_property": ["HSE06 single point with band energies (38 atoms, 3×3×3 k-mesh, bands at 6 k-points): 72 s on 32 vCPUs (AMD EPYC).", "r²SCAN single point with independent-particle optics (38 atoms, 32 k-points, 16-point k-mesh for the optics, 308 bands, k·p interpolation between the k-points): 4.3 min on 4 vCPUs (AMD EPYC).", "r²SCAN single point with independent-particle optics (38 atoms, 32 k-points, 1 k-point for the optics, 75 empty bands): 2.0 min on 4 vCPUs (AMD EPYC).", "Together these used 64 vCPU-minutes."]}}